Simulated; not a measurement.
{"formula": "Mn2P", "space_group": "P-62m", "property": "Bader charges", "method": {"name": "r²SCAN, with Bader's analysis of the density", "program": "our DFT code", "known_error": "In our tests on over 100 crystals, our DFT code's and VASP's mean charges of an element differed by 0.01 e in the median, and by about 0.3 e at most, in perchlorates, where our DFT code's match a calculation with all the electrons."}, "notes": ["Sites are numbered by element in the order of the structure's list, and are given only where an element's atoms differ by 0.05 e or more.", "A range is over the atoms of one site, which the magnetic order or its distortion makes unlike.", "A Bader charge is not an oxidation state: in a salt it's usually smaller, and in an alloy it also counts how the atoms share the space.", "Our own script averages the atoms' charges, and gives any maximum of the density on a bond between two like atoms of a non-metal or metalloid to those atoms.", "Electrons between the atoms, as in an electride, count as an atom's unless the density has a maximum there.", "The remaining notes are on the crystal's structure and ground state.", "A real form can lie above another if it is made at high pressure or temperature. DFT can also misrank two forms, as r²SCAN puts rutile above anatase, and hcp Co above bcc.", "r²SCAN can give a metal moments that are too large, or that the real one lacks, and can choose the wrong order.", "r²SCAN's large moments on Mn made several metals' volumes over 5% too large in our tests."], "caution": "The crystal's structure or ground state is in some doubt; see the notes after the results.", "values": {"mean_charges_e": {"Mn": 0.62, "P": -1.25}, "charges_of_unlike_sites_e": {"Mn1": 0.76, "Mn2": {"from": 0.47, "to": 0.53}, "P1": -1.31, "P2": -1.22}, "mean_basin_volumes_Å3": {"Mn": 10.6, "P": 16.2}}, "structure": {"cell": {"a": 6.162, "c": 3.405}, "sites": [["Mn", "3f", 0.4068, 0, 0], ["Mn", "3g", 0.7437, 0, 0.5], ["P", "1a", 0, 0, 0], ["P", "2d", "1/3", "2/3", 0.5]], "relaxed_in": "r²SCAN", "starting_structure": "a measured one from the Crystallography Open Database"}, "ground_state": {"method": "r²SCAN", "program": "our DFT code", "energy_above_hull_meV_per_atom": 13, "magnetic_order": "ferrimagnetic", "kind_of_order_is_decided_in_this_method": false}, "notes_on_the_results": {"notes": ["The remaining notes are on the crystal's structure and ground state.", "The crystal lies 13 meV per atom above another structure of this formula, one built by analogy with a form of V₂P, in space group Pnma.", "The magnetic order is undecided, since the lowest states are too close to rank with confidence.", "A non-collinear magnetic order, of which none was calculated, is likely to be lower.", "In its magnetic order, a distortion shifts atoms by up to 0.10 Å, which is averaged out in the structure that is given."]}, "run_times": {"this_property": ["Our DFT code, r²SCAN single point with Bader charges (9 atoms, 960 k-points, spin-polarised): 96 s on 16 vCPUs (Intel Xeon)."]}}